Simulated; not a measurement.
{"formula": "Sr4Mn3O10", "space_group": "Cmce", "property": "a calculation that gave no result", "of": {"calculation": "magnetocrystalline anisotropy", "settings": {"functional": "r2SCAN", "self-consistent": false}}, "method": {"name": "magnetocrystalline anisotropy, for the crystal as relaxed in r²SCAN+U (U = 1.7 eV on Mn)", "program": "dft"}, "notes": ["The remaining notes are on the crystal's structure and ground state.", "In our tests on oxides, the gap in r²SCAN with a U missed measured ones by 0.5 eV on average, and was about as often too wide as too narrow.", "r²SCAN+U can choose the wrong magnetic order, or give one to a crystal that really has none."], "caution": "The crystal's structure or ground state is in some doubt; see the notes after the results.", "structure": {"cell": {"a": 5.477, "b": 12.416, "c": 12.588}, "sites": [["Sr", "8f", 0, 0.0319, 0.358], ["Sr", "8f", 0, 0.2389, 0.1144], ["Mn", "4a", 0, 0, 0], ["Mn", "8f", 0, 0.1297, 0.8477], ["O", "8e", 0.25, 0.3825, 0.25], ["O", "8f", 0, 0.0364, 0.1461], ["O", "8f", 0, 0.2258, 0.3457], ["O", "16g", 0.2285, 0.1087, 0.9634]], "relaxed_in": "r²SCAN+U (U = 1.7 eV on Mn)", "starting_structure": "a measured one from the Crystallography Open Database"}, "ground_state": {"method": "r²SCAN+U", "program": "dft", "energy_above_hull_meV_per_atom": 4, "magnetic_order": "antiferromagnetic"}, "notes_on_the_results": {"notes": ["The anisotropy is not settled, since the spins' response to spin–orbit coupling comes out unstable. An unstable response may be the method's fault, or the calculated collinear order may be no minimum.", "The remaining notes are on the crystal's structure and ground state.", "In rougher runs, whose k-points may differ, another magnetic order has nearly the lowest one's energy, and a gap in r²SCAN+U that is about 0.5 eV narrower."]}, "run_times": {"this_calculation": ["r²SCAN single point with force-theorem magnetic anisotropy, stopped by an error, 3 runs (34 atoms, 24 k-points, spin-polarised): 60 to 80 s each on 16 vCPUs (AMD EPYC), summing to 3.5 min."]}}